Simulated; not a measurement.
{"formula": "Rb2K2IrO4", "space_group": "C2/m", "property": "magnetic ground state among collinear orders", "method": {"name": "r²SCAN", "program": "dft", "known_error": "On insulators without a U in our tests, it told rightly whether a magnet has a net moment or is an antiferromagnet in 124 of 135, missed measured ordered moments by 0.4 μB on average, and gave an order to 9 of 22 that really have none. Its competing phases and elements may have used any of our builds. Put on one zero, their energies agreed within 0.13 meV per atom in nine of ten, but about one magnetic run in fifty ended in another state."}, "notes": ["The moments are spins alone, and a site's is that within a sphere whose radius is about 0.4 of its atom's shortest bond. That holds only a third to three quarters of a 4d or 5d ion's spin.", "The values with spin–orbit coupling rest on a further run, with no atom moved and the spins started along c. All the others leave it out.", "The magnetic orders were compared without spin–orbit coupling, which is strong on Ir, and can change which is lowest."], "caution": "Some of these results are doubtful; see the notes after them.", "values": {"magnetic_order": "antiferromagnetic", "kind_of_order_is_decided_in_this_method": true, "net_moment_μB_per_formula_unit": 0.0, "site_moments_μB": {"Ir": [1.17, -1.17], "O": [0.27, -0.27]}, "with_spin_orbit": {"sizes_of_spin_moments_μB": {"Ir": 1.12, "O": 0.26}}, "without_it_on_the_same_k_points": {"sizes_of_spin_moments_μB": {"Ir": 1.17, "O": 0.27}}, "list_of_orders": [{"order": "the ground state's order (spins opposed in half of the Ir–Ir pairs at 5.59 Å, all at 6.39 Å and none at 6.43 Å)", "energy_meV_per_magnetic_atom": -2.4}, {"order": "spins opposed in half of the Ir–Ir pairs at 5.59 Å, all at 6.39 Å and all at 6.43 Å", "energy_meV_per_magnetic_atom": -2.3}, {"order": "spins opposed in all of the Ir–Ir pairs at 5.59 Å, none at 6.39 Å and none at 6.43 Å", "energy_meV_per_magnetic_atom": -0.8}, {"order": "spins opposed in all of the Ir–Ir pairs at 5.59 Å, none at 6.39 Å and all at 6.43 Å", "energy_meV_per_magnetic_atom": -0.6}, {"order": "parallel spins", "energy_meV_per_magnetic_atom": 0}]}, "structure": {"cell": {"a": 9.17, "b": 6.386, "c": 6.433, "beta": 104.08}, "sites": [["Rb", "4i", 0.1908, 0, 0.5871], ["K", "4i", 0.3736, 0, 0.1233], ["Ir", "2a", 0, 0, 0], ["O", "8j", 0.103, 0.2116, 0.1914]], "relaxed_in": "r²SCAN", "starting_structure": "a calculated one from the Open Quantum Materials Database"}, "ground_state": {"method": "r²SCAN", "program": "dft", "energy_above_hull_meV_per_atom": 7}, "notes_on_the_results": {"notes": ["By their coarse meshes of k-points, the list's energies can be several meV off.", "The crystal lies 7 meV per atom above another structure of this formula, one from OQMD in space group C2/m too but with its atoms arranged differently.", "Spins are opposed in half of the Ir–Ir pairs at 5.59 Å and in all at 6.39 Å. The spins form alternating (110) layers, 5.2 Å apart.", "This is the lowest state found from seven collinear starts. The list's distances and energies, per Ir, are from rougher runs with fewer k-points, on the structure relaxed from parallel spins. With the full k-points, and relaxed only where that promised a gain, this state lies 2.4 meV per Ir below parallel spins. Relaxing this order promised next to no gain, so its structure is the one to which the parallel start relaxed. The list leaves out further states, from −0.3 up.", "Without a U, the gap in r²SCAN of a compound with moments on an open d shell can be several times too narrow."]}}